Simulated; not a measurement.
{"formula": "BaNi2Al9", "space_group": "P6/mmm", "property": "vacancy", "of": {"defect": "Al vacancy", "site": ["Al", "3f", 0.5, 0, 0], "charge": 0}, "method": {"name": "r²SCAN supercell, relaxed in a fixed cell", "program": "dft", "known_error": "In 25 pure metals the vacancy's energy was 0.3 eV from the measured one on average and up to 1.1 eV off; no alloy or metallic compound was checked, and of magnetic compounds only two oxides, whose O vacancies were 0.3 and 0.9 eV too high."}, "notes": ["It is in a supercell of 72 atoms that repeats every 11.2 Å.", "In the compound the chemical potential of Al is at most its element's, and wherever it is lower, the vacancy costs less by as much.", "An element's sites are numbered in the order in which the structure lists them."], "values": {"formation_energy_with_its_atom_put_in_its_element_eV": 0.74, "the_same_with_no_atom_moved_eV": 0.9, "element_as": "fcc Al (space group Fm-3m)", "change_of_net_moment_muB": 0.0}, "structure": {"cell": {"a": 7.907, "c": 3.954}, "sites": [["Ba", "1a", 0, 0, 0], ["Ni", "2c", "1/3", "2/3", 0], ["Al", "3f", 0.5, 0, 0], ["Al", "6m", 0.2145, 0.429, 0.5]], "relaxed_in": "r²SCAN", "starting_structure": "a calculated one from the Materials Project"}, "ground_state": {"method": "r²SCAN", "program": "dft", "energy_above_hull_meV_per_atom": 0, "magnetic_order": "none"}, "notes_on_the_results": {"notes": ["Of the sites that DFT relaxed, the cheapest is Al1.", "Relaxing moves the nearest atoms: 2 Ni by 0.01 Å inwards.", "A learned potential (PET-OMat) gave DFT its first guesses, and found no other low minimum by pushing the atoms around this vacancy. Also relaxed: Al2 from its first guess, 0.05 eV higher (its largest move is Al's 0.22 Å); Al2 from a pushed guess, 0.31 eV higher (its largest move is Ni's 2.56 Å and its shortest new contact is Al–Ni at 2.60 Å). Part of that comparison is only on the relaxation's coarser k-points."]}, "run_times": {"this_property": ["The learned potential PET-OMat, relaxations of a supercell with a vacancy (71 atoms, 2 defect positions): 61 s on 16 vCPUs (Intel Xeon).", "r²SCAN relaxation in a fixed cell, 4 runs (3×3×3 k-mesh, 4 steps): from 29 s to 69 s (both of those: 71 atoms) on 16 vCPUs (AMD EPYC), summing to 3.2 min.", "r²SCAN single point, 11 runs: from 25 s (71 atoms, 3×3×3 k-mesh) to 2.6 min (71 atoms, 175 k-points) on 16 vCPUs (AMD EPYC), summing to 14 min.", "r²SCAN single point (12 atoms, 162 k-points): 11 s on 4 vCPUs (AMD EPYC).", "Together these used 5.0 vCPU-hours.", "Its runs, timed or not, include those on the perfect crystal, but not any shared ones behind its element's energy."]}}